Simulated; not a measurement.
{"formula": "Ba8HfTi7O24", "space_group": "I4mm", "property": "surface energy and band edges", "of": {"face": "(1 0 3)", "terminations": ["HfTiO4, with 2 Ba at 0.61 Å beneath it as cut", "2 O, with 2 Ba at 0.99 Å beneath it as cut"]}, "method": {"name": "r²SCAN on a slab", "program": "dft"}, "notes": ["Those differ slightly, which adds to the error of any difference between the runs, and can by itself fail a check.", "The cut isn't flat, but goes round some atoms.", "The slab's two sides differ, so its energy and stress are their means, and any pair of numbers is in the order of the terminations.", "The slab is bare and stoichiometric. A learned potential (PET-OMat) chose its cut.", "The values leave out spin–orbit coupling.", "The remaining notes are on the crystal's structure and ground state.", "The gap in r²SCAN is typically 20 to 30% too narrow, by our tests."], "caution": "Some of these results are doubtful; see the notes after them.", "structure": {"cell": {"a": 8.004, "c": 16.408}, "sites": [["Ba", "8c", 0.2456, 0.2456, 0], ["Ba", "8c", 0.2483, 0.2483, 0.2525], ["Hf", "2a", 0, 0, 0.6262], ["Ti", "2a", 0, 0, 0.1311], ["Ti", "2a", 0, 0, 0.3797], ["Ti", "2a", 0, 0, 0.877], ["Ti", "4b", 0, 0.5, 0.1319], ["Ti", "4b", 0, 0.5, 0.3809], ["O", "2a", 0, 0, 0.2435], ["O", "2a", 0, 0, 0.4927], ["O", "2a", 0, 0, 0.7496], ["O", "2a", 0, 0, 0.9913], ["O", "4b", 0, 0.5, 0.2432], ["O", "4b", 0, 0.5, 0.4914], ["O", "8d", 0.2488, 0, 0.3715], ["O", "8d", 0.2488, 0, 0.1221], ["O", "8d", 0.2513, 0, 0.8718], ["O", "8d", 0.2582, 0, 0.6202]], "relaxed_in": "r²SCAN", "starting_structure": "an ordered model of a disordered alloy, made by putting other elements into a structure from the Materials Project or the Crystallography Open Database and relaxing it with the learned potential PET-OMat", "slab": {"atoms": 200, "thickness_A": 22.6, "surface_cell": {"a": 8.0, "b": 15.08, "gamma": 105.4}}}, "values": {"mean_surface_energy_J_per_m2": null, "ionisation_energy_eV": null, "electron_affinity_eV": null}, "ground_state": {"method": "r²SCAN", "program": "dft", "energy_above_hull_meV_per_atom": 6, "magnetic_order": "none"}, "notes_on_the_results": {"notes": ["As cut, the slab has an electric field inside, from a polar cut or from charge that passes between its sides, and it wasn't relaxed. Another termination of this face needn't have one. Such a field tilts a slab's levels, and makes its energy depend on its thickness. So its figures are unreliable, and none is given as a value.", "The cut breaks 27.5 Ba–O (2.78 to 2.96 Å), 6.9 Ti–O (2.01 to 2.31 Å) and 1.7 Hf–O (2.07 to 2.19 Å) bonds per nm², for the two new faces together."], "on_the_method": {"known_error": "None applies, since it gives no value."}}, "run_times": {"this_property": ["The learned potential PET-OMat, first guess at the structure, which DFT may not use (40 atoms): 9 s on 4 vCPUs (AMD EPYC).", "The learned potential PET-OMat, screening and relaxations of candidate slabs, 6 runs: from 76 s (at most 128 atoms, 1 face) to 8.2 min (at most 200 atoms, 5 faces) on 16 vCPUs, summing to 21 min.", "r²SCAN single point, 19 runs: from 23 s (80 atoms, 4 k-points, cell with vacuum) to 6.9 min (200 atoms, 9 k-points, cell with vacuum) on 16 vCPUs, summing to 55 min.", "r²SCAN single point, 6 runs (40 atoms): from 24 s (3×3×3 k-mesh) to 71 s (54 k-points) on 4 vCPUs (AMD EPYC), summing to 4.9 min.", "r²SCAN single point, 2 runs (200 atoms, 28 k-points, cell with vacuum): 13 to 15 min each on 32 vCPUs (AMD EPYC).", "r²SCAN relaxation in a fixed cell, 4 runs (cell with vacuum): from 47 s (80 atoms, 4 k-points, 7 steps) to 2.7 min (200 atoms, 2 k-points, 7 steps) on 16 vCPUs (AMD EPYC), summing to 6.0 min.", "r²SCAN single point with band energies, 2 runs (cell with vacuum): 2.6 min (120 atoms, 9 k-points, bands at 10 k-points) and 9.7 min (200 atoms, 6 k-points, bands at 14 k-points) on 16 vCPUs (AMD EPYC).", "r²SCAN single point with band energies (40 atoms, 16 k-points, bands at 1 k-point): 20 s on 4 vCPUs (AMD EPYC).", "HSE06 single point (40 atoms, 16 k-points): 51 s on 16 vCPUs (AMD EPYC).", "HSE06 single point (120 atoms, 2 k-points, cell with vacuum): 81 min on 32 vCPUs (Intel Xeon).", "HSE06 single point (80 atoms, 4 k-points, cell with vacuum): 81 min on 16 vCPUs (AMD EPYC).", "r²SCAN single point, 4 runs (120 atoms, cell with vacuum): from 3.5 min (9 k-points) to 16 min (49 k-points) on 16 vCPUs (AMD EPYC), summing to 39 min.", "Together these used 116 vCPU-hours.", "These runs were for 8 cuts of its faces together."]}}